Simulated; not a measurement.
{"formula": "Mg3CdTe4", "space_group": "P-43m", "property": "Seebeck coefficient against doping and temperature", "of": {"carriers": "holes"}, "method": {"name": "Boltzmann equation at a constant relaxation time, on HSE06's bands with spin–orbit coupling, as our own script fitted them to its levels and r²SCAN's", "program": "The DFT code and BoltzTraP2 26.3.1"}, "notes": ["BoltzTraP2 interpolated the bands from 50 k-points that symmetry leaves distinct, and misses further points near the edges by about 1 meV.", "Each mass is that of one parabolic band with as many holes and the same conductivity or Seebeck coefficient.", "While one sign of carrier conducts, the coefficient depends on how the relaxation time changes with energy, and not on its length. The second set of values has scattering in proportion to the density of states, which in doped crystals missed measurements by more, nearly always falling short, and sometimes had the wrong sign.", "The highest power factor is sought among the dopings of 10¹⁷ to 10²¹ per cm³ that give the coefficient the carriers' own sign, and leave the Fermi level within 0.5 eV of the gap.", "Doping only moves the Fermi level in the static crystal's bands, which is crude at 10²¹ per cm³. Phonon drag and polarons are left out, and whether the crystal can be so doped or so heated isn't calculated.", "The remaining notes are on the crystal's structure and ground state.", "The gap in r²SCAN+rVV10 is typically 20 to 30% too narrow, by our tests.", "With spin–orbit coupling a gap in r²SCAN+rVV10 is usually too narrow, so it needn't be nearer the real one than the gap without."], "caution": "Some of these results are doubtful; see the notes after them.", "values": {"net_doping_per_cm3": [1e+18, 1e+19, 1e+20, 1e+21], "seebeck_coefficient_microvolt_per_K": {"300 K": [525, 329, 149, 45], "600 K": [621, 424, 233, 89], "900 K": [680, 482, 288, 123]}, "seebeck_coefficient_with_scattering_by_density_of_states_microvolt_per_K": {"300 K": [470, 276, 106, 18], "600 K": [562, 365, 177, 42], "900 K": [616, 418, 225, 65]}, "conductivity_over_relaxation_time_1e18_per_ohm_m_s": {"300 K": [0.035, 0.35, 3.4, 29], "600 K": [0.033, 0.33, 3.2, 28], "900 K": [0.031, 0.31, 3.0, 27]}, "fermi_level_below_the_valence_band_top_eV": {"300 K": [-0.09, -0.03, 0.05, 0.25], "600 K": [-0.24, -0.12, 0.01, 0.23], "900 K": [-0.42, -0.24, -0.05, 0.21]}, "conductivity_mass_in_electron_masses": {"300 K": [0.8, 0.81, 0.83, 0.98], "600 K": [0.86, 0.86, 0.88, 1.0], "900 K": [0.92, 0.92, 0.93, 1.0]}, "seebeck_mass_in_electron_masses": {"300 K": [1.3, 1.3, 1.3, 1.5], "600 K": [1.3, 1.3, 1.4, 1.6], "900 K": [1.4, 1.4, 1.4, 1.5]}, "highest_power_factor_over_relaxation_time_1e10_W_per_m_K2_s": {"300 K": 7.6, "600 K": 22, "900 K": 41}, "doping_at_that_power_factor_per_cm3": {"300 K": 1e+20, "600 K": 5e+20, "900 K": 8e+20}, "seebeck_coefficient_at_that_power_factor_microvolt_per_K": {"300 K": 129, "600 K": 118, "900 K": 134}, "gap_of_these_bands_eV": 2.47}, "structure": {"cell": {"a": 6.458}, "sites": [["Mg", "3c", 0, 0.5, 0.5], ["Cd", "1a", 0, 0, 0], ["Te", "4e", 0.253, 0.253, 0.253]], "relaxed_in": "r²SCAN+rVV10", "starting_structure": "an ordered model of a disordered alloy, made by putting other elements into a structure from the Materials Project or the Crystallography Open Database and relaxing it with the learned potential PET-OMat"}, "ground_state": {"method": "r²SCAN+rVV10", "program": "dft", "energy_above_hull_meV_per_atom": 2, "magnetic_order": "none"}, "notes_on_the_results": {"notes": ["The bands are r²SCAN's, corrected by a fit to HSE06's own levels at 34 k-points. Near the edges the fit misses a point that is left out of it by about 1 meV, on average.", "The bands have a gap of 2.47 eV, against a gap of 2.20 eV in r²SCAN with spin–orbit coupling.", "Within 0.3 eV of their top, the valence bands have maxima at Γ (one valley, shared by 2 bands)."], "on_the_method": {"known_error": "In our only tests with gaps over 1 eV in r²SCAN, on three oxides and TiCoSb, whose gaps reach 2.2 eV, it fell short of all 14 measured coefficients, typically by a third."}}, "run_times": {"this_property": ["r²SCAN single point, 2 runs (8 atoms): 12 s (32 k-points) and 12 s (128 k-points) on 4 vCPUs (Intel Xeon).", "r²SCAN single point with band energies, 2 runs (8 atoms, 32 k-points): 8 s (bands at 2 k-points) and 13 s (bands at 19 k-points) on 4 vCPUs (Intel Xeon).", "r²SCAN+SOC single point with band energies, 3 runs (8 atoms, 32 k-points): from 11 s (bands at 2 k-points) to 31 s (bands at 14 k-points) on 4 vCPUs, summing to 61 s.", "r²SCAN+SOC single point with band energies, 2 runs (8 atoms, 32 k-points): 11 s (bands at 16 k-points) and 21 s (bands at 46 k-points) on 16 vCPUs (AMD EPYC).", "Gaussian-process model of a hybrid's correction to the bands, 3 runs: 1 s each on 4 vCPUs (AMD EPYC), summing to 3 s.", "HSE06+SOC single point with band energies, 2 runs (8 atoms, 3×3×3 k-mesh, light settings): 4.6 min (bands at 12 k-points) and 4.7 min (bands at 18 k-points) on 16 vCPUs (AMD EPYC).", "BoltzTraP2, band interpolation and Boltzmann transport (8 atoms, 24 bands, 50 irreducible k-points): 9 s on 4 vCPUs (AMD EPYC).", "BoltzTraP2, band interpolation and search for valleys (8 atoms, 24 bands, 50 irreducible k-points): 4 s on 4 vCPUs (AMD EPYC).", "Together these used 2.8 vCPU-hours."]}}